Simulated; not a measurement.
{"formula": "Cs2ThBr4F2", "space_group": "C2/m", "property": "spin–orbit splittings at the band edges", "method": {"name": "r²SCAN with spin–orbit coupling", "program": "dft", "known_error": "In our tests on 11 semiconductors with no atom heavier than tellurium, r²SCAN's split-off energies were typically 5% under the measured ones (in Carrier and Wei, arXiv:cond-mat/0403409), while its gaps are usually too narrow, and its spin splittings have had only one test against measurement (Sakano et al., arXiv:1205.3005)."}, "notes": ["The bands, and so the gap, were made self-consistent with spin–orbit coupling, with no atom moved.", "The crystal has an inversion, which with time reversal keeps every level twofold, so no band's spins are split.", "Coordinates of k are in the reciprocal axes of the conventional cell.", "The remaining notes are on the crystal's structure and ground state.", "The gap of a halide in r²SCAN+rVV10 is typically 25 to 35% too narrow, by our tests."], "structure": {"cell": {"a": 12.363, "b": 8.123, "c": 6.105, "beta": 102.32}, "sites": [["Cs", "4i", 0.3325, 0, 0.674], ["Th", "2a", 0, 0, 0], ["Br", "8j", 0.1041, 0.2578, 0.7922], ["F", "4i", 0.1396, 0, 0.277]], "relaxed_in": "r²SCAN+rVV10", "starting_structure": "a calculated one from the Alexandria database"}, "values": {"r²SCAN_gap_without_the_coupling_eV": 4.71, "r²SCAN_gap_with_the_coupling_eV": 4.68, "valence_top_at": "zone-boundary point k = (0, 0, 0.5)", "conduction_bottom_at": "near k = (0.25, 0, 0.08)", "valence_spin_splitting_meV": 0, "valence_spin_splitting_coefficient_α_eV_Å": 0, "conduction_spin_splitting_meV": 0, "conduction_spin_splitting_coefficient_α_eV_Å": 0}, "ground_state": {"method": "r²SCAN+rVV10", "program": "dft", "energy_above_hull_meV_per_atom": 66, "magnetic_order": "none"}, "notes_on_the_results": {"notes": ["Without the coupling, neither edge is a threefold level that lies clear of the other bands, so no split-off energy is given."]}, "run_times": {"this_property": ["r²SCAN single point, 2 runs (9 atoms): 14 s (32 k-points) and 21 s (126 k-points) on 4 vCPUs (Intel Xeon).", "r²SCAN single point with band energies (9 atoms, 32 k-points, bands at 78 k-points): 14 s on 16 vCPUs (Intel Xeon).", "r²SCAN single point with band energies (9 atoms, 32 k-points, bands at 21 k-points): 11 s on 4 vCPUs (Intel Xeon).", "r²SCAN+SOC single point with band energies (9 atoms, 32 k-points, with a search for the band edges over many further k-points): 14 s on 16 vCPUs (Intel Xeon).", "Together these used 11 vCPU-minutes."]}}